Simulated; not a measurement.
{"formula": "Sr2La4Sb3O2", "space_group": "I4/mmm", "property": "orbital make-up of the electronic states", "method": {"name": "r²SCAN+rVV10, with Löwdin's projections of the states", "program": "our DFT code", "known_error": "In our tests on 61 crystals, our DFT code and VASP agreed within 0.05 eV on a centre and 1 point on a share nine times in ten, but another choice of orbitals often changes a share by 10 to 60% of itself, and typically moves a centre by 0.1 eV, or by 0.3 for an early metal's d and 0.7 for a metal's p."}, "notes": ["Our DFT code projects the states on free atoms' orbitals, made orthogonal by Löwdin's method, and our own script averages over energy, so counts and shares are approximate.", "A shell's centre is the mean energy of the middle 80% of its filled states, over all its element's atoms, and its marks are the means around their 10% and 90% points. Its count includes its share of the bonds, so a formally empty shell has one too.", "What a shell has below the lowest energy that is counted, as in the 2s bands of N, O and F, is left out, so its count can be short.", "Energies are from the Fermi level, and states are counted down to −12 eV, or −17 for Sb 5s. A shell may have gaps between its marks, so its centre is a mean and needn't be a level. Weight in a distant band can pull a mark far out, and the centre too.", "Densities of states are of both spins, and are converged to about 5%, except beside narrow peaks and in dips. Those at the Fermi level are averaged over about 0.1 eV, so beside a steep edge they take in its tail.", "The rest of the states lies in shells that aren't named, such as most elements' outer s, or in no orbital, as between the atoms. Most metals' empty p shells aren't projected on, so their neighbours' counts and shares take in part of that weight.", "The empty d shell of Sr is projected on for the shares, and not for the counts.", "The d shells of Sr and La are wide enough to take in part of the neighbours' states, so their weight in the filled states and at the Fermi level can be too high.", "The f shell of La is empty in the free atom, so its count is mixed in from other states, and its weight in the filled states and at the Fermi level depends much on the projection.", "These states are calculated without spin–orbit coupling, which would split Sb 5p."], "structure": {"cell": {"a": 4.899, "c": 26.402}, "sites": [["Sr", "4e", 0, 0, 0.3031], ["La", "8g", 0, 0.5, 0.082], ["Sb", "2a", 0, 0, 0], ["Sb", "4e", 0, 0, 0.1743], ["O", "4e", 0, 0, 0.3993]], "relaxed_in": "r²SCAN+rVV10", "starting_structure": "a calculated one from the Alexandria database"}, "values": {"filled_shells": {"La 5d": {"electrons_per_atom": 1.9, "centre_eV": -2.73, "lower_mark_eV": -6.9, "upper_mark_eV": -0.3}, "La 4f": {"electrons_per_atom": 0.2, "centre_eV": -2.76, "lower_mark_eV": -5.3, "upper_mark_eV": -0.2}, "Sb 5s": {"electrons_per_atom": 1.6, "centre_eV": -9.35, "lower_mark_eV": -9.7, "upper_mark_eV": -8.9}, "Sb 5p": {"electrons_per_atom": 4.1, "centre_eV": -2.53, "lower_mark_eV": -3.4, "upper_mark_eV": -1.8}, "O 2p": {"electrons_per_atom": 4.8, "centre_eV": -4.97, "lower_mark_eV": -5.6, "upper_mark_eV": -4.2}}, "states_at_the_fermi_level_per_eV_per_atom": 0.25, "mean_states_per_eV_per_atom_in_ranges_from_the_fermi_level": {"−1.5 to 0 eV": 0.19, "−0.3 to 0 eV": 0.37, "0 to 0.3 eV": 0.22, "0 to 1.5 eV": 0.84}, "shares_at_the_fermi_level_percent": {"La 5d": 79, "La 4f": 9, "Sr 4d": 3, "Sb 5p": 3, "O 2p": 1, "the rest": 4}, "states_at_the_fermi_level_per_eV_per_atom_of_its_element": {"Sr 4d": 0.044, "La 5d": 0.54, "La 4f": 0.062, "Sb 5s": 0.001, "Sb 5p": 0.027, "O 2p": 0.018}}, "ground_state": {"method": "r²SCAN+rVV10", "program": "our DFT code", "energy_above_hull_meV_per_atom": 33, "magnetic_order": "none"}, "notes_on_the_results": {"notes": ["Within 1.5 eV of the Fermi level the density of states, per eV and atom and averaged over about 0.1 eV, is highest (2.02) at the upper end of that range. Unaveraged, it is under 0.002, as in a gap or a very light band, from about −1.31 to −1.11 eV."]}, "run_times": {"this_property": ["Our DFT code, r²SCAN+rVV10 single point with density of states, 2 runs (11 atoms, 8×8×8 k-mesh, 14×14×14 k-mesh for the density of states): 46 to 54 s each on 16 vCPUs (AMD EPYC).", "Of these, the runs added for the analysis of the shells (methods run: r²SCAN+rVV10) used 12 vCPU-minutes.", "Of these, the runs added for the analysis of the Fermi level (methods run: r²SCAN+rVV10) used 14 vCPU-minutes.", "A calculation may also rest on runs that weren't added for it."]}}